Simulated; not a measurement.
{"formula": "Na2LiCrCl6", "space_group": "R3", "property": "magnetic ground state among collinear orders", "method": {"name": "r²SCAN+U (U = 1 eV on Cr)", "program": "dft", "known_error": "On oxides and halides with a U in our tests, it told rightly whether a magnet has a net moment or is an antiferromagnet in 158 of 184, missed measured ordered moments by 0.3 μB on average, and gave an order to 10 of 11 that really have none. Its competing phases and elements may have used any of our builds. Put on one zero, their energies agreed within 0.13 meV per atom in nine of ten, but about one magnetic run in fifty ended in another state."}, "notes": ["The moments are spins alone, and a site's is that within a sphere whose radius is about 0.4 of its atom's shortest bond.", "In our tests on five chlorides and bromides, the gap in r²SCAN with a U was up to 1.5 eV too narrow."], "caution": "Some of these results are doubtful; see the notes after them.", "values": {"magnetic_order": "ferromagnetic", "kind_of_order_is_decided_in_this_method": false, "net_moment_μB_per_formula_unit": 3.0, "magnetisation_T": 0.16, "site_moments_μB": {"Cr": 2.75}, "list_of_orders": [{"order": "parallel spins", "energy_meV_per_magnetic_atom": 0}, {"order": "spins opposed in 2/3 of the Cr–Cr pairs at 6.64 Å and 1/3 at 6.87 Å", "energy_meV_per_magnetic_atom": 0.3}, {"order": "spins opposed in 2/3 of the Cr–Cr pairs at 6.64 Å and 2/3 at 6.87 Å", "energy_meV_per_magnetic_atom": 0.6}, {"order": "spins opposed in none of the Cr–Cr pairs at 6.64 Å and all at 6.87 Å", "energy_meV_per_magnetic_atom": 0.7}]}, "structure": {"cell": {"a": 6.636, "c": 17.102}, "sites": [["Na", "3a", 0, 0, 0], ["Na", "3a", 0, 0, 0.4896], ["Li", "3a", 0, 0, 0.2123], ["Cr", "3a", 0, 0, 0.6981], ["Cl", "9b", 0.0159, 0.4031, 0.4424], ["Cl", "9b", 0.0688, 0.7108, 0.2818]], "relaxed_in": "r²SCAN+U (U = 1 eV on Cr)", "starting_structure": "a calculated one from the Alexandria database"}, "ground_state": {"method": "r²SCAN+U", "program": "dft", "energy_above_hull_meV_per_atom": 27}, "notes_on_the_results": {"notes": ["By their coarse meshes of k-points, the list's energies can be several meV off.", "The lowest orders that were compared lie within 1 meV per magnetic atom of each other, so in this method the crystal would order only below about 10 K, if at all, unless other pairs of spins couple more strongly.", "The magnetic order is undecided, since the lowest states are too close to rank with confidence. One of them has opposed spins and no net moment, and the values are for another.", "This is the lowest state found from five collinear starts. The list's distances and energies, per Cr, are from rougher runs with fewer k-points, on the structure relaxed from parallel spins. With the full k-points, and relaxed only where that promised a gain, the best other state lies 0.3 meV per Cr higher. The gap depends on the order: in r²SCAN+U and on the same k-points, another state, with opposed spins and no net moment, has a gap that is 0.09 eV wider. In the rougher runs, an opposed order at +0.7 meV per Cr has a gap in r²SCAN+U that is 0.19 eV wider than parallel spins'. The list leaves out the state without moments, which lies at +3314."]}}